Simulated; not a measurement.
{"material": "amorphous Sb₃₄Se₃₇S₂₉", "nominal_atomic_percent": {"S": 29.0, "Sb": 34.0, "Se": 37.0}, "how_its_cells_were_made": "A learned potential (a NEP) cooled 6 melts of about 100 atoms (starting temperature 1200 K) at 0.7 to 2.1 K/ps, under 0.3 GPa, and another, PET-MAD, annealed them. VASP, in r²SCAN+rVV10 without spin, then relaxed each glass's atoms and volume at 0 K. The melts were cooled under a load, which was chosen to bring six trial glasses near their measured densities. So fast a quench leaves more disorder than a real glass has, and the composition may really crystallise or unmix.", "cells": 6, "density": {"method": "The volume that VASP's r²SCAN+rVV10 gave after the learned potential's quench.", "known_error": "It was about 4% under the measured density in 32 chalcogenide glasses and films.", "g_per_cm3": 4.62}, "thermal_conductivity": {"method": "Calculated by the harmonic theory of Allen and Feldman, in r²SCAN+rVV10 without spin, by our plane-wave PAW DFT code. That relaxed each cell's atoms again at its volume, to 0.003 eV/Å, and found its force constants by perturbation theory, at 300 eV and Γ. They were interpolated to 4×4×4 wavevectors, with the long-ranged forces of the Born charges. Those forces are left out in cells 1, 2, 3, 5 and 6, where the filled and empty levels at that k-point, which may be a defect's, lie within 0.5 eV, and the levels there are smeared by 0.05 eV. A mode's diffusivity sums its couplings to the others by the heat flux, and we gave that sum's delta function a Gaussian's standard deviation of 0.39 to 0.41 meV, which is four spacings of the lower half of the modes. The modes have Bose–Einstein statistics, and the structure is frozen at every temperature. Anharmonicity, the long free paths of sound waves, any electrons' heat and a film's interfaces are left out.", "known_error": "It usually reads low, and it failed its check on changes. For about 35 chalcogenide glasses and films at room temperature, it gave a median of about 0.75 of the measured value, and 0.6 to 1.15 for eight in ten. Most bulk selenides read about 0.7, as did Ge₂Sb₂Te₅, the best-measured film, while one laboratory's films and two Te-rich glasses mostly read high. It followed the changes among bulk Ge–Ga–Se glasses, but among like tellurides it did worse than assuming none. Other temperatures are unchecked, and many such glasses soften or crystallise below 600 K.", "numerical_tests": "In tests on about ten chalcogenide cells, another k-point moved the value at 300 K by up to 4%, and the recommended 500 eV by about 1% at most. Leaving out the Born charges' forces lowered it by 2 to 6%. VASP's force constants, with our own sum, gave 7% more in one cell. Twice the atoms moved GeSe₂'s by −1 ± 3%.", "cautions": ["Some of these results are doubtful; see the notes after them."], "at_300_k_w_per_m_k": 0.172, "its_standard_error_over_the_cells": 0.005, "by_cell_at_300_k_w_per_m_k": {"1": 0.175, "2": 0.16, "3": 0.162, "4": 0.193, "5": 0.17, "6": 0.169}, "thermal_diffusivity_at_300_k_mm2_per_s": 0.126, "by_temperature_w_per_m_k": {"100 K": 0.153, "150 K": 0.163, "200 K": 0.168, "250 K": 0.17, "300 K": 0.172, "400 K": 0.173, "500 K": 0.173, "600 K": 0.174}, "notes_on_the_results": {"cautions": ["In cell 1, some interpolated modes away from Γ are imaginary, and are left out."]}}, "minimum_thermal_conductivity": {"method": "Cahill and Pohl's formula, for comparison, with the speeds of sound from Voigt's averages of VASP's r²SCAN+rVV10 elastic constants. For those a learned potential proposed how the ions follow a strain.", "known_error": "It reads high. For about 35 chalcogenides, the value at 300 K was a median 1.3 times the measured one, and 1.1 to 2.1 for eight in ten. Such cells' Young's moduli average about 14% under the measured ones, so the speeds are probably a little low.", "longitudinal_and_transverse_speeds_km_per_s": [2.45, 1.34], "at_300_k_w_per_m_k": 0.3, "at_high_temperature_w_per_m_k": 0.31}, "thermodynamics": {"method": "Our harmonic sums over the same r²SCAN+rVV10 modes of our DFT code, at constant volume.", "known_error": "They weren't checked against measurements. They leave out anharmonicity, expansion, the glass transition and the configurational entropy.", "heat_capacity_j_per_g_k": {"100 K": 0.217, "150 K": 0.258, "200 K": 0.278, "250 K": 0.289, "300 K": 0.295, "400 K": 0.302, "500 K": 0.306, "600 K": 0.308}, "vibrational_entropy_at_300_k_j_per_k_and_mole_of_atoms": 40.9, "zero_point_energy_mev_per_atom": 26.9}, "vibrations": {"method": "Our sums over the same harmonic r²SCAN+rVV10 modes and Allen–Feldman diffusivities of our DFT code, with the cells pooled. A participation ratio is 1 where all atoms share a mode's energy equally.", "known_error": "They weren't checked against measurements. In four cells of various glasses, VASP's wavenumbers agreed within about 5 cm⁻¹ (root mean square). So small a cell describes the lowest band poorly, and overstates a localised mode's participation ratio.", "columns": ["per cent of the modes", "their mean diffusivity in mm²/s", "per cent of the conductivity at 300 K", "their mean participation ratio at Γ", "per cent of the infrared intensity at Γ, by the Born charges of cell 4"], "by_wavenumber_per_cm": {"0 to 50": [15.3, 0.326, 41.8, 0.42, 3.9], "50 to 100": [26.7, 0.159, 35.4, 0.41, 12.3], "100 to 150": [17.2, 0.083, 11.6, 0.26, 17.1], "150 to 200": [13.8, 0.056, 6.1, 0.17, 26.9], "200 to 250": [10.3, 0.035, 2.8, 0.11, 13.3], "250 to 300": [8.3, 0.025, 1.5, 0.07, 16.6], "300 to 350": [6.8, 0.018, 0.8, 0.06, 9.2], "350 to 400": [1.2, 0.001, 0.0, 0.02, 0.5], "400 to 450": [0.1, 0.0, 0.0, 0.02, 0.0], "450 to 500": [0.3, 0.0, 0.0, 0.02, 0.1], "500 to 550": [0.1, 0.0, 0.0, 0.02, 0.0]}}, "notes_on_the_results": {"remarks": ["1 of the 6 melts showed Bragg peaks at first, and ended amorphous only when cooled again, faster."]}, "run_times": ["r²SCAN+rVV10 relaxation, perturbation theory and Allen–Feldman sums in our DFT code, 5 runs (100 atoms): 708 to 843 s each on 16 vCPUs (AMD EPYC).", "r²SCAN+rVV10 relaxation, perturbation theory with a field and Allen–Feldman sums in our DFT code (100 atoms): 961 s on 16 vCPUs (AMD EPYC)."]}